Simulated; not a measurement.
{"formula": "CrSn2F6", "space_group": "P-1", "property": "dielectric response", "method": {"name": "r²SCAN+U+rVV10 (U = 1 eV on Cr) finite displacements for the vibrations and the Born charges, by forces and Berry phases, and HSE06 perturbation theory for the electronic permittivity, at 0 K, in its magnetic order", "program": "dft", "known_error": "In our tests of this method on magnetic insulators in which HSE06 gave a value, most of them with a U, the electronic permittivity was typically 5% from the measured one (12 crystals, whose mean errors reached 10%), and the static one typically 7% (15, many measured at room temperature, whose mean errors reached 21%), but no tested crystal was made of layers or chains."}, "notes": ["Perturbation theory here doesn't take r²SCAN with spin, so the electronic permittivity is HSE06's, on the same structure.", "The indices and the reflectance, at normal incidence, hold well below the gap and above the vibrations, and the polarisability is by Clausius and Mossotti's relation. A single permittivity is a mean over directions, and the single index and the reflectance follow from the mean electronic permittivity. The principal indices are listed lowest first, and the birefringence is their spread.", "Tensors have x along a and y in the plane of a and b, and a Born tensor is that of the atom at its site's listed position, with a row for each direction of the field. An element's sites are numbered in the structure's order.", "The listed frequencies are harmonic, at Γ and transverse, with each degenerate set given once. Stability away from Γ wasn't calculated.", "The values leave out spin–orbit coupling.", "The remaining notes are on the crystal's structure and ground state.", "In our tests on five chlorides and bromides, the gap in r²SCAN with a U was up to 1.5 eV too narrow. We have tested no fluoride, whose gap may be several eV too narrow.", "r²SCAN+U+rVV10 can choose the wrong magnetic order, or give one to a crystal that really has none."], "caution": "The crystal's structure or ground state is in some doubt; see the notes after the results.", "values": {"static_permittivity": 9.86, "electronic_permittivity": 3.13, "ionic_permittivity": 6.72, "refractive_index": 1.77, "principal_refractive_indices": [1.721, 1.739, 1.848], "birefringence": 0.127, "reflectance_below_the_gap": 0.077, "electronic_polarisability_Å3_per_formula_unit": 13.8, "static_permittivity_tensor": [[11.3, 0.19, -3.9], [0.19, 7.21, 1.36], [-3.9, 1.36, 11.1]], "electronic_permittivity_tensor": [[3.03, 0.13, 0.07], [0.13, 3.24, 0.16], [0.07, 0.16, 3.13]], "born_charges_e": [{"site": "Cr", "mean": 2.37, "tensor": [[1.75, 0.2, 0.54], [0.04, 2.86, -0.12], [0.15, 0.05, 2.5]]}, {"site": "Sn", "mean": 2.94, "tensor": [[3.15, -0.15, -0.21], [0.02, 2.47, 0.29], [-0.2, 0.05, 3.2]]}, {"site": "F1", "mean": -1.34, "tensor": [[-1.3, 0.75, -0.15], [0.72, -1.49, 0.4], [-0.03, 0.28, -1.23]]}, {"site": "F2", "mean": -1.34, "tensor": [[-1.75, -0.38, -0.32], [-0.55, -1.27, -0.49], [-0.27, -0.43, -1.0]]}, {"site": "F3", "mean": -1.44, "tensor": [[-0.97, -0.32, 0.4], [-0.21, -1.14, -0.15], [0.42, 0.07, -2.21]]}], "infrared_active_frequencies_cm-1": [88, 111, 139, 191, 195, 217, 238, 276, 315, 371, 436, 467], "permittivity_that_each_adds": [1.87, 0.19, 0.41, 0.6, 0.92, 0.69, 0.37, 0.58, 0.33, 0.18, 0.26, 0.32], "other_optical_frequencies_cm-1": [65, 74, 119, 145, 165, 207, 269, 291, 332, 352, 373, 477], "highest_polar_longitudinal_frequency_cm-1": 557}, "structure": {"cell": {"a": 4.71, "b": 5.232, "c": 6.031, "alpha": 70.01, "beta": 84.27, "gamma": 91.94}, "sites": [["Cr", "1a", 0, 0, 0], ["Sn", "2i", 0.334, 0.3601, 0.3089], ["F", "2i", -0.0705, 0.3056, 0.7147], ["F", "2i", -0.0539, 0.2236, 0.2103], ["F", "2i", 0.5567, 0.721, 0.0278]], "relaxed_in": "r²SCAN+U+rVV10 (U = 1 eV on Cr)", "starting_structure": "a calculated one from the Alexandria database"}, "ground_state": {"method": "r²SCAN+U+rVV10", "program": "dft", "energy_above_hull_meV_per_atom": 76, "magnetic_order": "antiferromagnetic", "kind_of_order_is_decided_in_this_method": false}, "notes_on_the_results": {"notes": ["Light that passes straight through the layers has indices of 1.721 and 1.815, which differ by 0.094.", "For a field straight across the layers the static permittivity is 11.1. Of the 6.72 that the ions add to the mean permittivity, 1.87 comes from the vibration at 88 cm⁻¹ (kinetic energy 43% F, 31% Sn and 26% Cr), 0.92 from that at 195 cm⁻¹ (70% F and 21% Cr) and 0.69 from that at 217 cm⁻¹ (78% F and 19% Sn). The polar vibrations' mean frequency, weighted by what each adds and taken over inverse squares, is 137 cm⁻¹.", "The lowest optical vibration's kinetic energy is 64% F and 36% Sn, and the highest one's 98% F.", "The structure's symmetry forbids piezoelectricity.", "For comparison, the crystal was relaxed again and calculated wholly in PBEsol, with a U of 2.8 eV on Cr, without dispersion forces. Its volume there is 4.8% larger. Its gap on the k-mesh is then 2.36 eV. That gives a mean electronic permittivity of 3.33 and a static one of 10.1, with the lowest vibration at 48 cm⁻¹. That relaxation, and any run in PBEsol with phonons or Berry phases, count in this record's times, but not in its values.", "The remaining notes are on the crystal's structure and ground state.", "The crystal's relaxation moved far from the starting structure.", "The magnetic order is undecided, since the lowest states are too close to rank with confidence.", "The gap depends on the order: in r²SCAN+U+rVV10 and on the same k-points, another state, with a net moment of 4.0 μB per formula unit, has a gap that is 0.10 eV narrower."]}, "run_times": {"this_property": ["r²SCAN+U+rVV10 finite-difference Γ-point phonons with their ground state (18 atoms, 75 k-points, spin-polarised): 6.5 min on 16 vCPUs (AMD EPYC).", "r²SCAN+U+rVV10 single point with Berry-phase polarisation, 28 runs (18 atoms, 90 k-points, spin-polarised): 14 to 54 s each on 16 vCPUs, summing to 14 min.", "HSE06 single point (18 atoms, 18 k-points, spin-polarised): 3.8 min on 16 vCPUs (AMD EPYC).", "HSE06 DFPT permittivity and Born charges with their ground state (18 atoms, 18 k-points, further k-points of its own for the field's response, spin-polarised): 4.0 min on 32 vCPUs (Intel Xeon).", "PBEsol+U single point, 4 runs (18 atoms, spin-polarised): from 10 s (18 k-points, light settings) to 14 s (40 k-points) on 4 vCPUs (AMD EPYC), summing to 48 s.", "PBEsol+U search for the lowest filling of the orbitals, 2 runs (18 atoms, 12 k-points, spin-polarised, light settings): 6 to 8 s each on 4 vCPUs (AMD EPYC).", "PBEsol+U relaxation, 2 runs (18 atoms, spin-polarised): 17 s (40 k-points, 10 steps) and 25 s (144 k-points, 2 steps) on 16 vCPUs (AMD EPYC).", "PBEsol+U single point with band energies, 3 runs (18 atoms, 144 k-points, spin-polarised): from 13 s (bands at 23 k-points) to 36 s (bands at 101 k-points) on 16 vCPUs (AMD EPYC), summing to 65 s.", "PBEsol+U DFPT Γ-point phonons, permittivity and Born charges with their ground state (18 atoms, 60 k-points, further k-points of its own for the field's response, spin-polarised): 2.1 min on 16 vCPUs (AMD EPYC).", "Together these used 9.7 vCPU-hours."]}}